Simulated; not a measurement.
{"formula": "Rb2(OH)Br", "space_group": "P2_1/m", "property": "point defect", "of": {"defect": "Cl on O's site"}, "method": {"name": "r²SCAN+rVV10 supercell at one k-point, searched from several starting structures in PBEsol, relaxed in VASP, given its energies by single points in our DFT code, corrected for its size, and set against HSE06's band edges", "program": "VASP 6.6.1 for the supercells' structures, with our DFT code for their energies, our DFT code for the band edges and the permittivity, and pydefect 0.10.1 for the correction", "known_error": "Twenty donors' levels were 0.15 eV from measured ones on average, but the seven deeper than 0.1 eV were 0.4 off and the worst 1.4; formation energies were 0.5 eV off for Schottky and Frenkel pairs, nearly all in halides, and a like calculation of neutral oxygen vacancies was 0.8 eV off. All those tests but the oxygen vacancies' had VASP's energies for the supercells, and not our DFT code's. The cells weren't relaxed again in our DFT code, which would usually change the energies only slightly. A capture's relaxation and emission peak are more sensitive to that."}, "notes": ["Charges from +1 to −1 were calculated, in a supercell of 50 atoms whose images lie 10.3 Å apart. There, at one mean-value k-point, away from Γ, VASP relaxed twelve defect structures with PBEsol, and then, with r²SCAN+rVV10, the best at each charge that the defect held. A relaxation stops, often at its first step in the second functional, once it is predicted to gain under 4 meV more in the first or 8 meV in the second, and that gain is counted. One that runs out of steps may have up to 50 meV left. The size correction (after Kumagai and Oba) uses a static permittivity of 4.9 to 6.2 by axis.", "The remaining notes are on the crystal's structure and ground state.", "The gap in r²SCAN+rVV10 is typically 20 to 30% too narrow, by our tests."], "caution": "Some of these results are doubtful; see the notes after them.", "structure": {"cell": {"a": 6.848, "b": 4.43, "c": 8.845, "beta": 108.38}, "sites": [["Rb", "2e", 0.207, 0.25, 0.3831], ["Rb", "2e", 0.2175, 0.25, 0.9643], ["O", "2e", 0.808, 0.25, 0.8291], ["H", "2e", 0.6595, 0.25, 0.7886], ["Br", "2e", 0.6764, 0.25, 0.3016]], "relaxed_in": "r²SCAN+rVV10", "starting_structure": "a calculated one from the Materials Project"}, "values": {"host_band_gap_eV": 5.05, "stable_charges": [1, 0, -1], "transition_levels": [{"charges": "+1/0", "above_valence_band_eV": 3.33, "below_conduction_band_eV": 1.72}, {"charges": "0/-1", "above_valence_band_eV": 3.61, "below_conduction_band_eV": 1.44}], "formation_energy_with_fermi_level_at_valence_band_top_eV": {"+1": 0.04, "0": 3.37, "-1": 6.99}, "formation_energy_with_fermi_level_in_mid_gap_eV": 2.56, "growth_for_these_energies": {"favours_the_defect": "most", "chemical_potentials_from_elements_at_0_K_eV": {"Cl": -3.1, "O": -2.19}, "in_equilibrium_with": ["the phases into which the crystal would decompose, in its place", "H₂ gas at 1000 K and 1 bar", "solid RbOH from the Materials Project", "solid RbCl from the Materials Project"]}, "unpaired_electrons": {"+1": 0, "0": 1, "-1": 0}, "capture_of_a_carrier": {"charge_before": 0, "captures": "hole", "zero_phonon_line_eV": 3.33, "relaxation_energy_eV": null, "mean_phonon_energy_meV": null, "huang_rhys_factor": null, "classical_barrier_to_nonradiative_capture_eV": null, "emission_peak_if_radiative_eV": null, "emission_width_at_300_K_eV": null}}, "ground_state": {"method": "r²SCAN+rVV10", "program": "our DFT code", "energy_above_hull_meV_per_atom": 9, "magnetic_order": "none"}, "notes_on_the_results": {"notes": ["Aligned by the mean electrostatic potential, HSE06's valence-band top lies 0.76 eV below r²SCAN+rVV10's, and its conduction-band bottom 0.30 eV above r²SCAN+rVV10's, whose gap is 3.99 eV with the supercell's settings. Unless it is said below, a deep level stays put while those edges move, so its depth changes by that edge's shift.", "The formation energies and levels are from single points in our DFT code with r²SCAN+rVV10, at the same k-point, on the structures that VASP relaxed: the perfect cell's and the defect's at charges of +1, 0 and −1. The elements' energies are our DFT code's too, as the chemical potentials are. The structures, the spins, the orbitals that decide which states count and the relaxation that follows a capture are VASP's. So are r²SCAN's own gap and band edges above, and the energy by which the perfect crystal traps a carrier, which therefore compares only roughly with the energies here.", "At a charge of +1, it has 1 H at 1.46 Å, where O had 1 H at 0.97 Å, and lies 0.4 Å off the site, and one H atom has moved 1.1 Å away from the defect's site. At a charge of 0, with one unpaired electron and 59% of the atoms' spin on one H, it has 1 H at 2.08 Å, where O had 1 H at 0.97 Å, and one H atom has moved 1.4 Å away from the defect's site. At a charge of −1, it has 5 Rb at 2.99 to 3.21 Å and 1 H at 3.04 Å, where O had 1 H at 0.97 Å and 5 Rb at 2.68 to 2.91 Å, and lies 0.5 Å off the site, and one H atom has moved 2.0 Å away from the defect's site.", "These energies put the crystal 9 meV per atom above its competing phases of other formulas, which is within the functional's error, so it is taken as level with them, which narrows the chemical potentials' range or fixes them.", "At a charge of 0 the defect can capture a hole from the valence-band top, which frees 3.33 eV. The energy that the atoms then give to phonons is uncertain, since before they move the captured carrier may lie partly in a band, so it isn't given, and nor is what follows from it. Any error in HSE06's gap passes into these energies. The hole is taken from its band's edge, though by this method it first traps itself in this crystal, by 0.91 eV, which would lower the zero-phonon line by as much.", "Br₂, Cl₂, H₂ and O₂ are taken as no richer than at 1000 K and 1 bar, and all else is at 0 K. The supercell's shape and volume were held, and the strain around this Cl reaches its images, so the formation energies may be too high or too low.", "Only the nearest neighbours are listed, so longer bonds may be left out. HSE06 often makes so wide a gap too narrow, by a few tenths of an eV or, in the widest, by over 2 eV, so levels may lie further from one edge or both than is given, and one just inside the true gap may be missed. The edges' error also passes into the formation energies of charged states, and of those with a shallow or localised carrier."]}, "run_times": {"this_property": ["Our DFT code, r²SCAN single point, 2 runs (10 atoms): 7 s (36 k-points) and 13 s (144 k-points) on 4 vCPUs (AMD EPYC).", "Our DFT code, r²SCAN single point with band energies (10 atoms, 36 k-points, bands at 96 k-points): 9 s on 16 vCPUs (AMD EPYC).", "Our DFT code, r²SCAN single point with band energies (10 atoms, 36 k-points, bands at 37 k-points): 7 s on 4 vCPUs (AMD EPYC).", "Our DFT code, HSE06 single point with band energies (10 atoms, 30 k-points, bands at 3 k-points): 73 s on 16 vCPUs (Intel Xeon).", "Our DFT code, r²SCAN single point with band energies (10 atoms, 80 k-points, bands at 4 k-points): 9 s on 4 vCPUs (Intel Xeon).", "Our DFT code, r²SCAN DFPT Γ-point phonons, permittivity and Born charges with their ground state (10 atoms, 36 k-points, further k-points of its own for the field's response): 23 s on 16 vCPUs (Intel Xeon).", "pydefect, finite-size charge corrections, 13 runs: 2 to 3 s each on 4 vCPUs (AMD EPYC), summing to 33 s.", "Our DFT code, r²SCAN+rVV10 single point, 4 runs (50 atoms, 1 k-point): from 34 s (charged cell) to 93 s on 4 vCPUs (Intel Xeon), summing to 3.9 min.", "Our DFT code, r²SCAN+rVV10 single point with band energies (10 atoms, 80 k-points, bands at 4 k-points): 8 s on 4 vCPUs (Intel Xeon).", "Its runs, timed or not, include those on the perfect crystal, and any on an element, but not those behind its hull of competing phases."]}}